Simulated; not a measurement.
{"formula": "Na2NiInO4", "space_group": "P2/m", "property": "plasma frequency and Fermi velocity", "method": {"name": "r²SCAN+U (U = 2.4 eV on Ni)", "program": "The DFT code and BoltzTraP2 26.3.1", "known_error": "In our tests on 28 metals, its plasma frequencies missed the measured ones by 13% in the median and were mostly too high, most of all in the magnets Fe and FeSn, at 1.7 and 2.6 times the measured."}, "notes": ["BoltzTraP2 interpolated the bands from 1640 irreducible k-points. The sums over the Fermi surface are at 300 K, without spin–orbit coupling. The plasma frequency is Drude's, unscreened. All electrons are taken to have one mean free path λ, which isn't calculated. Correlations that make electrons heavier are left out.", "These figures depend on the U, and this method can leave a real Mott insulator metallic.", "These are the figures of the magnetic order that is given, and can change much with that order.", "The remaining notes are on the crystal's structure and ground state.", "r²SCAN+U can choose the wrong magnetic order, or give one to a crystal that really has none."], "caution": "Some of these results are doubtful; see the notes after them.", "values": {"plasma_frequency_eV": 0.99, "rms_fermi_velocity_1e5_m_per_s": 1.73, "resistivity_times_mean_free_path_1e-16_ohm_m2": 99.9, "lowest_plasma_frequency_eV": 0.54, "highest_plasma_frequency_eV": 1.35, "resistivity_times_mean_free_path_along_best_axis_1e-16_ohm_m2": 51.3, "resistivity_times_mean_free_path_along_worst_axis_1e-16_ohm_m2": 342, "spin_polarisation_of_current_percent": 100}, "structure": {"cell": {"a": 5.297, "b": 3.156, "c": 5.609, "beta": 107.86}, "sites": [["Na", "1a", 0, 0, 0], ["Na", "1e", 0.5, 0.5, 0], ["Ni", "1f", 0, 0.5, 0.5], ["In", "1g", 0.5, 0, 0.5], ["O", "2m", 0.2251, 0, 0.7084], ["O", "2n", 0.235, 0.5, 0.2966]], "relaxed_in": "r²SCAN+U (U = 2.4 eV on Ni)", "starting_structure": "a calculated one from the Alexandria database"}, "ground_state": {"method": "r²SCAN+U", "program": "dft", "energy_above_hull_meV_per_atom": 65, "magnetic_order": "ferromagnetic", "kind_of_order_is_decided_in_this_method": false}, "notes_on_the_results": {"notes": ["The plasma frequency is 1.35 eV along b, 0.91 at 5° from a and 0.54 at 5° from the normal to the ab plane, with a root mean square of 0.99.", "The resistivity times λ is 51.3 × 10⁻¹⁶ Ω m² along b, 131 at 8° from a and 342 at 8° from the normal to the ab plane, with a harmonic mean of 99.9.", "The mean plasma frequency is 0.99 eV for the majority spin and 0.00 eV for the minority spin, which add in squares. In these sums the two spins have 0.14 and 0.00 states per eV and atom. With one relaxation time, the current's spin polarisation is 100%, in favour of the majority spin.", "In this method it has few carriers, whose number rests on a slight overlap of the bands, so these figures are only rough.", "The remaining notes are on the crystal's structure and ground state.", "The magnetic order is undecided, since the lowest states are too close to rank with confidence.", "The crystal comes out as a metal with its U, which suits insulators: a U favours moments, and an order of charges or orbitals that would open a gap can be missed."]}, "run_times": {"this_property": ["r²SCAN+U single point with band energies, 6 runs (8 atoms, 1,024 k-points, spin-polarised): from 32 s (bands at 637 k-points) to 59 s (bands at 320 k-points) on 16 vCPUs (Intel Xeon), summing to 4.3 min.", "BoltzTraP2, band interpolation and Boltzmann transport, 3 runs (8 atoms, 2 bands): from 2 s (241 irreducible k-points) to 10 s (1,640 irreducible k-points) on 4 vCPUs (AMD EPYC), summing to 15 s.", "Together these used 71 vCPU-minutes."]}}